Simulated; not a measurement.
{"formula": "NaCrSnF6", "space_group": "P-31c", "property": "relaxed structure and formation energy", "method": {"name": "r²SCAN+U (U = 1 eV on Cr)", "program": "dft", "known_error": "On oxides and halides with a U in our tests, it missed measured formation enthalpies by 0.03 eV per atom and volumes by 1% on average. Its competing phases and elements may have used any of our builds. Put on one zero, their energies agreed within 0.13 meV per atom in nine of ten, but about one magnetic run in fifty ended in another state."}, "notes": ["A learned potential took the relaxation's first steps, and DFT finished it. No distortion of lower symmetry was looked for, except any that an order of spins or orbitals brings, so the crystal may be unstable against one.", "The values with spin–orbit coupling rest on a further run, with no atom moved and the spins started along c. All the others leave it out.", "The hull is built from a list of measured and predicted phases of these elements, in the same method. Most of those were relaxed by a learned potential and then loosely by DFT, which in a few left the potential's cell as it was.", "The energies of the metals with a U, and of O₂, F₂ and Cl₂, each have a shift that is fitted to measured formation enthalpies.", "In our tests on fluorides of Cr and Co, the method favoured the metal's higher valence by about 0.2 eV per metal atom, which bears on the energy above the hull.", "Through its 6 F, Na shares edges with 3 Cr, and corners with 6 Sn. Through its 6 F, Cr shares edges with 3 Na, and corners with 6 Sn. Through its 6 F, Sn shares corners with 6 Na and 6 Cr.", "The formation energy is relative to bcc Na, Cr's fitted energy, grey Sn and F₂'s fitted energy.", "Our list of phases has no other structure of this formula, so none was compared.", "In our tests on five chlorides and bromides, the gap in r²SCAN with a U was up to 1.5 eV too narrow. We have tested no fluoride, whose gap may be several eV too narrow.", "r²SCAN+U can choose the wrong magnetic order, or give one to a crystal that really has none."], "caution": "Some of these results are doubtful; see the notes after them.", "values": {"formation_energy_eV_per_atom": -2.816, "energy_above_hull_meV_per_atom": 40, "band_gap_eV": 3.17, "gap_is_direct": false, "least_direct_gap_eV": 3.33, "density_g_per_cm3": 3.94, "volume_Å3_per_atom": 14.41, "magnetic_order": "ferromagnetic", "kind_of_order_is_decided_in_this_method": false, "net_moment_μB_per_formula_unit": 3.0, "formation_energy_with_spin_orbit_eV_per_atom": -2.811, "band_gap_with_spin_orbit_eV": 3.16, "dimensions_of_bonding": 3, "is_polar": false, "nearest_neighbours_Å": {"Cr–F": 1.92, "Na–F": 2.26, "Sn–F": 2.41}, "neighbours": {"Na": "6 F at 2.26 Å [NaF₆ octahedron, angles 73 to 99°]", "Cr": "6 F at 1.92 Å [CrF₆ octahedron]", "Sn": "6 F at 2.41 Å [SnF₆ octahedron]", "F": "1 Cr at 1.92 Å, 1 Na at 2.26 Å and 1 Sn at 2.41 Å"}, "shortest_distances_of_other_pairs_Å": {"Na–Cr": 3.19}, "lowest_mixture_of_other_formulas": [{"formula": "NaSn2F5", "space_group": "P4_2/nbc", "share_of_atoms": 0.444, "formation_energy_eV_per_atom": -2.597, "structure_is_from": "the Materials Project"}, {"formula": "NaCrF4", "space_group": "P2_1/c", "share_of_atoms": 0.333, "formation_energy_eV_per_atom": -3.074, "structure_is_from": "the Materials Project"}, {"formula": "CrF3", "space_group": "R-3c", "share_of_atoms": 0.222, "formation_energy_eV_per_atom": -3.044, "structure_is_from": "the Materials Project"}], "energy_above_that_mixture_meV_per_atom": 40}, "structure": {"cell": {"a": 5.531, "c": 9.787}, "sites": [["Na", "2c", "1/3", "2/3", 0.25], ["Cr", "2d", "2/3", "1/3", 0.25], ["Sn", "2b", 0, 0, 0], ["F", "12i", 0.046, 0.3807, 0.6393]], "relaxed_in": "r²SCAN+U (U = 1 eV on Cr)", "before_relaxation": {"source": "a calculated one from the Alexandria database", "space_group": "P-31c", "cell": {"a": 5.628, "c": 9.915}, "sites": [["Na", "2c", "1/3", "2/3", 0.25], ["Cr", "2d", "2/3", "1/3", 0.25], ["Sn", "2b", 0, 0, 0], ["F", "12i", 0.0462, 0.3783, 0.6389]]}}, "notes_on_the_results": {"notes": ["The lowest orders that were compared lie within 1 meV per magnetic atom of each other, so in this method the crystal would order only below about 10 K, if at all, unless other pairs of spins couple more strongly.", "The magnetic order is undecided, since the lowest states are too close to rank with confidence.", "The gap depends on the order: in r²SCAN+U and on the same k-points, another state, with opposed spins and no net moment, has a gap that is 0.34 eV wider.", "Occupations of the d shells' natural orbitals, out of 1 for each spin, with U = 1 eV on Cr: Cr, majority 0.98 × 2, 0.97, 0.25 × 2 and minority 0.20 × 2, 0.09 × 2, 0.08.", "The band gap is indirect, from a point near k = (0.65, −0.32, 0.29) to M. Both edges of the gap belong to the majority spin. The least direct gap within one spin lies at M. Here k is in the reciprocal axes of the conventional cell."]}, "run_times": {"relaxation_and_ground_state": ["The learned potential PET-OMat, first guess at the structure, which DFT may not use (18 atoms): 6 s on 4 vCPUs (Intel Xeon).", "r²SCAN+U single point, 5 runs: from 4 s (18 atoms, 32 k-points, light settings) to 9 s (36 atoms, 16 k-points, spin-polarised, light settings) on 4 vCPUs (AMD EPYC), summing to 34 s.", "r²SCAN+U single point, 3 runs (36 atoms, 16 k-points, spin-polarised, light settings): 9 to 30 s each on 16 vCPUs (Intel Xeon), summing to 54 s.", "r²SCAN+U relaxation, 3 runs (18 atoms, spin-polarised): from 13 s (48 k-points, 7 steps) to 22 s (196 k-points, 2 steps) on 16 vCPUs (Intel Xeon), summing to 48 s.", "r²SCAN+U single point with band energies, 3 runs (18 atoms, 196 k-points, spin-polarised): from 17 s (bands at 53 k-points) to 46 s (bands at 30 k-points) on 16 vCPUs (Intel Xeon), summing to 82 s.", "r²SCAN+U single point with band energies (18 atoms, 32 k-points, bands at 14 k-points, spin-polarised): 9 s on 4 vCPUs (AMD EPYC).", "r²SCAN+U+SOC single point with band energies (18 atoms, 32 k-points, bands at 14 k-points): 17 s on 16 vCPUs (Intel Xeon).", "Together these used 57 vCPU-minutes."]}}